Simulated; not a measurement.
{"material": "amorphous Ge₄₀Ti₂₇Ga₂₅Ta₈ oxide", "family": "optical oxide films and glasses", "design": {"base": "Ge", "second": "Ga", "second_percent": 25, "third": "Ta", "third_percent": 8, "fourth": "Ti", "fourth_percent": 27}, "nominal_atomic_percent": {"Ga": 8.58, "Ge": 13.72, "O": 65.69, "Ta": 2.74, "Ti": 9.26}, "method": "One cell of this glass, which learned potentials quenched from the melt and DFT then relaxed. One cell's values scatter about the glass's. Springs kept the hot anions from pairing. So fast a quench leaves more disorder than a real glass has, and the composition may really crystallise or unmix. VASP then calculated the cells in r²SCAN+rVV10 at one k-point, without spin. A cell counts as relaxed if no force is over 0.15 eV/Å. A learned potential proposes how the ions follow a strain or a field, and directions in which it slides are pinned. That can leave one cell's modulus a fifth too high. The moduli are Voigt's averages, an upper bound. Neighbours are counted within 1.32 times the cation's usual distance to its three nearest anions, and their means are over the cations. The mean bond length averages each kind of bond's median. The formation energy is from the elements' crystals and molecules, whose runs had their own cutoff and k-meshes, with no correction. The electrons' responses are plain r²SCAN's. The spectrum is of independent electrons on a finer mesh, with the empty bands raised by HSE06's shift. Tauc's line is fitted where α is 30,000 to 200,000 per cm, and no gap is given where it ends well below the cells' lowest transitions. The index is at 633 nm, from ε∞ in a finite field, with that spectrum's dispersion.", "check_against_measurements": {"summary": "Against measurements on dense films and bulk glasses of oxides and oxynitrides, this method's mean error, and its root-mean-square error in a change, were: density 1% low and 5% (45 cases); Young's modulus 18% low and 21% (29 cases); index 1% high and 3% (34 cases); dielectric constant κ 3% low and 37% (76 cases); Tauc gap 13% low and 23% (31 cases, and 1 with no value). Over amorphous materials of all sorts, they were 1% high and 2% for 50 bond lengths, and 1% high and 13% for 53 coordination numbers. No formation energy or thermal conductivity was compared.", "properties": {"density": {"bar": "met", "least_change_taken_as_resolved": "12%"}, "Young's modulus": {"bar": "missed, with an error in a change of 21% (23% among films), against a bar of 11% and 64% for predicting no change", "least_change_taken_as_resolved": "26%"}, "refractive index": {"bar": "missed, with an error in a change of 4.1% among films, against a bar of 3.5% and 19% for predicting no change", "least_change_taken_as_resolved": "7%"}, "dielectric constant κ": {"bar": "missed, with an error in a change of 37% (45% among films), against a bar of 15% and 90% for predicting no change", "least_change_taken_as_resolved": "57%"}, "Tauc gap": {"bar": "missed, with an error in a change of 23%, against a bar of 9% and 39% for predicting no change", "least_change_taken_as_resolved": "26%"}, "mean bond length": {"bar": "missed, with an error in a change of 2.7% among films, against a bar of 2% and 22% for predicting no change", "least_change_taken_as_resolved": "4%"}, "mean coordination number": {"bar": "missed, with an error in a change of 13% (15% among films), against a bar of 10% and 69% for predicting no change", "least_change_taken_as_resolved": "17%"}}}, "atoms_in_the_cell": {"Ga": 8, "Ge": 14, "O": 65, "Ta": 2, "Ti": 10}, "density_g_per_cm3": 4.315, "youngs_modulus_gpa": 63.165, "mean_coordination": 4.529, "mean_bond_length_angstrom": 1.834, "formation_energy_ev_per_atom": -2.321, "bulk_modulus_gpa": 52.838, "shear_modulus_gpa": 24.28, "failures": [], "structure_from_the_learned_potential": {"cubic_cell_side_angstrom": 11.017, "positions_angstrom": {"Ga": [[2.918, 3.204, 9.672], [4.889, 5.091, 4.278], [1.026, 6.254, 4.466], [6.936, 9.853, 7.018], [5.983, 9.192, 9.683], [1.003, 4.99, 0.672], [9.564, 0.103, 7.213], [1.635, 2.403, 1.771]], "Ge": [[2.925, 8.757, 3.545], [4.39, 1.156, 1.845], [6.994, 5.24, 1.956], [9.751, 3.469, 2.573], [0.812, 10.949, 3.662], [9.086, 8.862, 10.563], [10.176, 1.076, 0.337], [2.315, 0.21, 10.576], [9.863, 5.794, 6.802], [0.651, 9.384, 8.68], [9.518, 5.922, 9.691], [3.637, 6.28, 1.792], [8.808, 2.821, 9.217], [8.982, 2.797, 6.013]], "O": [[5.382, 6.218, 1.449], [1.741, 9.698, 10.023], [1.284, 10.649, 5.321], [3.984, 7.505, 7.137], [10.415, 5.705, 0.177], [4.639, 0.322, 3.351], [8.908, 4.965, 2.389], [9.166, 7.849, 3.553], [10.134, 10.543, 3.374], [5.826, 5.286, 7.832], [5.234, 2.351, 7.95], [1.843, 9.879, 2.762], [7.12, 4.18, 0.585], [1.678, 4.877, 5.425], [7.68, 6.868, 1.626], [3.384, 5.463, 3.307], [6.315, 4.461, 3.338], [3.241, 1.659, 6.449], [2.496, 5.992, 0.553], [9.282, 1.053, 5.587], [9.78, 9.499, 6.151], [7.315, 2.128, 9.689], [0.942, 1.603, 3.307], [8.079, 10.666, 8.087], [5.621, 10.96, 6.28], [8.324, 6.712, 6.614], [0.91, 2.338, 6.413], [8.41, 7.198, 9.973], [3.033, 10.326, 7.335], [10.592, 6.829, 5.567], [10.658, 6.001, 8.332], [10.098, 2.498, 10.356], [5.931, 1.564, 1.174], [9.973, 8.319, 0.974], [4.563, 3.402, 10.389], [10.164, 8.708, 9.139], [0.331, 6.418, 2.771], [3.396, 2.536, 2.116], [0.387, 3.815, 2.112], [2.607, 3.989, 8.062], [2.764, 1.3, 9.247], [1.688, 3.4, 0.007], [0.283, 11.01, 7.971], [4.374, 3.929, 5.669], [7.357, 9.22, 10.997], [5.251, 10.75, 9.098], [9.412, 1.79, 1.836], [2.054, 7.793, 4.77], [5.007, 8.29, 10.901], [3.604, 8.005, 2.163], [0.947, 0.902, 0.616], [7.292, 3.228, 6.17], [7.158, 8.957, 5.394], [9.925, 4.258, 6.033], [5.67, 6.441, 5.287], [1.355, 8.339, 7.492], [3.587, 0.045, 0.71], [9.521, 10.691, 10.71], [9.087, 2.791, 4.043], [6.031, 9.071, 2.725], [8.614, 4.543, 9.042], [9.375, 2.145, 7.706], [6.351, 8.414, 8.03], [7.327, 0.205, 3.785], [4.055, 9.267, 4.809]], "Ta": [[8.916, 8.123, 5.354], [4.497, 0.617, 7.644]], "Ti": [[2.824, 8.628, 6.461], [9.727, 6.912, 2.043], [5.733, 6.876, 6.989], [5.733, 3.72, 6.916], [2.416, 3.552, 6.358], [8.93, 0.836, 3.686], [5.76, 10.159, 4.107], [6.142, 2.835, 10.903], [6.182, 8.06, 1.205], [1.619, 0.754, 6.702]]}}, "structure_relaxed_by_dft": {"cubic_cell_side_angstrom": 10.996, "positions_angstrom": {"Ga": [[2.887, 3.234, 9.696], [4.827, 5.057, 4.251], [1.036, 6.223, 4.394], [6.943, 9.824, 7.009], [5.974, 9.2, 9.669], [0.961, 5.068, 0.794], [9.559, 0.094, 7.222], [1.634, 2.423, 1.78]], "Ge": [[2.955, 8.747, 3.531], [4.396, 1.175, 1.884], [6.977, 5.225, 1.939], [9.69, 3.459, 2.574], [0.813, 10.897, 3.63], [9.057, 8.871, 10.52], [10.158, 1.092, 0.323], [2.328, 0.219, 10.567], [9.848, 5.774, 6.785], [0.685, 9.347, 8.667], [9.466, 5.921, 9.668], [3.634, 6.284, 1.744], [8.782, 2.824, 9.2], [8.977, 2.776, 5.987]], "O": [[5.377, 6.186, 1.393], [1.788, 9.67, 10.001], [1.306, 10.601, 5.29], [3.988, 7.462, 7.096], [10.326, 5.696, 0.201], [4.625, 0.295, 3.368], [8.857, 4.972, 2.439], [9.155, 7.83, 3.527], [10.11, 10.476, 3.369], [5.81, 5.287, 7.806], [5.217, 2.38, 7.938], [1.866, 9.848, 2.72], [7.152, 4.152, 0.574], [1.676, 4.87, 5.409], [7.664, 6.861, 1.586], [3.323, 5.474, 3.266], [6.258, 4.432, 3.303], [3.226, 1.672, 6.453], [2.466, 6.049, 0.518], [9.302, 1.027, 5.574], [9.759, 9.462, 6.155], [7.309, 2.084, 9.684], [0.91, 1.58, 3.292], [8.084, 10.601, 8.12], [5.637, 10.96, 6.279], [8.298, 6.692, 6.608], [0.89, 2.328, 6.382], [8.359, 7.216, 9.922], [3.056, 10.3, 7.291], [10.568, 6.793, 5.517], [10.637, 5.976, 8.326], [10.087, 2.532, 10.337], [5.951, 1.571, 1.22], [9.932, 8.33, 0.966], [4.542, 3.384, 10.429], [10.178, 8.671, 9.131], [0.362, 6.376, 2.67], [3.398, 2.552, 2.182], [0.357, 3.81, 2.169], [2.581, 4.0, 8.064], [2.752, 1.325, 9.238], [1.679, 3.462, 0.08], [0.314, 10.977, 7.956], [4.334, 3.903, 5.648], [7.335, 9.233, 10.991], [5.225, 10.764, 9.112], [9.377, 1.778, 1.829], [2.056, 7.773, 4.731], [4.979, 8.288, 10.876], [3.699, 8.001, 2.17], [0.952, 0.913, 0.61], [7.283, 3.211, 6.156], [7.123, 8.897, 5.392], [9.918, 4.243, 6.0], [5.656, 6.399, 5.251], [1.368, 8.297, 7.47], [3.606, 0.076, 0.722], [9.505, 10.691, 10.649], [9.042, 2.762, 4.043], [6.08, 9.05, 2.733], [8.553, 4.544, 9.001], [9.355, 2.129, 7.694], [6.311, 8.404, 8.021], [7.312, 0.206, 3.824], [4.084, 9.227, 4.813]], "Ta": [[8.907, 8.09, 5.333], [4.495, 0.632, 7.637]], "Ti": [[2.834, 8.597, 6.438], [9.679, 6.915, 2.008], [5.753, 6.861, 6.95], [5.719, 3.725, 6.878], [2.392, 3.547, 6.366], [8.921, 0.807, 3.68], [5.771, 10.12, 4.123], [6.14, 2.812, 10.898], [6.145, 8.052, 1.202], [1.614, 0.748, 6.663]]}}, "run_times": ["melt and quench on the learned potential PET-MAD-S 1.6 (with VASP's single points, to correct its pressure), 6 runs (99 to 102 atoms): 7,697 to 10,318 s each on 4 vCPUs (AMD EPYC).", "r²SCAN+rVV10 relaxation in VASP, 6 runs (99 to 102 atoms): 805 to 11,135 s each on 16 vCPUs (AMD EPYC, Intel Xeon).", "r²SCAN response to a field in VASP, 4 runs (99 to 102 atoms): 2,463 to 4,015 s each on 16 vCPUs (AMD EPYC).", "r²SCAN+rVV10 force constants in VASP, 4 runs (99 to 102 atoms): 1,608 to 2,394 s each on 16 vCPUs (AMD EPYC).", "r²SCAN+rVV10 elastic constants in VASP, 6 runs (99 to 102 atoms): 2,189 to 4,981 s each on 16 vCPUs (AMD EPYC).", "HSE06 levels in VASP, 4 runs (99 to 102 atoms): 371 to 542 s each on 16 vCPUs (AMD EPYC).", "r²SCAN optical spectrum in VASP, 4 runs (99 to 102 atoms): 677 to 1,607 s each on 16 vCPUs (AMD EPYC, Intel Xeon)."]}